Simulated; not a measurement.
{"formula": "BiCuSe2", "space_group": "Pnma", "property": "Bader charges", "method": {"name": "r²SCAN+rVV10, with Bader's analysis of the density", "program": "our DFT code", "known_error": "In our tests on over 100 crystals, our DFT code's and VASP's mean charges of an element differed by 0.01 e in the median, and by about 0.3 e at most, in perchlorates, where our DFT code's match a calculation with all the electrons."}, "notes": ["Sites are numbered by element in the order of the structure's list, and are given only where an element's atoms differ by 0.05 e or more.", "A Bader charge is not an oxidation state: in a salt it's usually smaller, and in an alloy it also counts how the atoms share the space.", "Our own script averages the atoms' charges, and gives any maximum of the density on a bond between two like atoms of a non-metal or metalloid to those atoms.", "The values leave out spin–orbit coupling.", "The remaining notes are on the crystal's structure and ground state.", "The ground state's band edges weren't searched for again with spin–orbit coupling, so its gap with that may be too wide. The ground state's two gaps alone don't show whether spin–orbit coupling has inverted the bands.", "r²SCAN+rVV10 puts Cu's and Ag's filled d levels too high, so such a compound's gap is typically 0.6 to 1.1 eV too narrow, and can close.", "With spin–orbit coupling a gap in r²SCAN+rVV10 is usually too narrow, unless the bands are inverted, so it needn't be nearer the real one than the gap without."], "caution": "The crystal's structure or ground state is in some doubt; see the notes after the results.", "values": {"mean_charges_e": {"Bi": 0.98, "Cu": 0.43, "Se": -0.7}, "charges_of_unlike_sites_e": {"Se1": -0.73, "Se2": -0.67}, "mean_basin_volumes_Å3": {"Bi": 25.9, "Cu": 14.7, "Se": 28.8}}, "structure": {"cell": {"a": 6.484, "b": 4.082, "c": 14.851}, "sites": [["Bi", "4c", 0.2299, 0.25, 0.0572], ["Cu", "4c", 0.2485, 0.25, 0.8289], ["Se", "4c", 0.1347, 0.25, 0.4002], ["Se", "4c", 0.3812, 0.25, 0.6774]], "relaxed_in": "r²SCAN+rVV10", "starting_structure": "a calculated one from the Open Quantum Materials Database"}, "ground_state": {"method": "r²SCAN+rVV10", "program": "our DFT code", "energy_above_hull_meV_per_atom": 26, "magnetic_order": "none"}, "notes_on_the_results": {"notes": ["The remaining notes are on the crystal's structure and ground state.", "Learned potentials relaxed some other structures of this formula and put them higher, and DFT didn't calculate them, so one may still be lower."]}, "run_times": {"this_property": ["Our DFT code, r²SCAN+rVV10 single point with Bader charges (16 atoms, 100 k-points): 19 s on 16 vCPUs (AMD EPYC)."]}}